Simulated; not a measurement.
{"formula": "ScZr2Ir4Zn", "space_group": "R-3m", "property": "optical response and colour of a metal", "method": {"name": "r²SCAN", "program": "dft", "known_error": "In our tests on 21 metals, its reflectance near 633 nm missed the measured one by 4 percentage points in the median, but by 19 to 28 in copper, TiN and AuAl₂, and in an earlier test by 38 in VN."}, "notes": ["The spectrum is that of independent particles, without local fields or spin–orbit coupling. The free electrons' damping isn't calculated, but taken as 0.1 eV. The transitions between bands are smeared by 0.1 eV, and their lifetimes, which would smooth peaks and dips, are left out.", "A reflectance is a flat surface's at normal incidence, and the colour is that of its mirror reflection in daylight. They and ε are means over polarisations. The film is free-standing and has that mean ε, and the sunlight is AM1.5G. The sphere is far smaller than the wavelength, and a value for a range is a mean over photon energy. The dip is the lowest clear local minimum from 390 to 750 nm, and its place is only rough.", "These are the figures of the magnetic order that is given, and can change much with that order. The plasma energy and colour can be far off if the moments are false.", "The lowest plasmon is taken as the first energy at which ε₁ rises through zero with an ε₂ under 2, or under 5 if that zero is sharp. The strongest peak of energy loss can lie far higher. Over 8 eV ε₁ often grazes zero, so the plasmon can be many eV wide, and another zero could have counted. Its energy hasn't been tested against measurement."], "caution": "The crystal's structure or ground state is in some doubt; see the notes after the results.", "structure": {"cell": {"a": 4.536, "c": 22.272}, "sites": [["Sc", "3a", 0, 0, 0], ["Zr", "6c", 0, 0, 0.2456], ["Ir", "6c", 0, 0, 0.123], ["Ir", "6c", 0, 0, 0.3739], ["Zn", "3b", 0, 0, 0.5]], "relaxed_in": "r²SCAN", "starting_structure": "a calculated one from the Alexandria database"}, "values": {"unscreened_plasma_energy_of_free_electrons_eV": 4.06, "polarisation_of_plasmon_and_onset": "none, as they are those of the mean ε", "lowest_plasmon_eV": 13.9, "interband_onset_eV": null, "reflectance_percent": {"450 nm": 42, "550 nm": 43, "633 nm": 47, "650 nm": 47}, "permittivity_at_633_nm": {"ε1": 2.4, "ε2": 15}, "dip_in_reflectance": {"wavelength_nm": 430, "reflectance_percent": 41}, "interband_ε2": {"0.5 eV": 55, "0.75 eV": 32, "1 eV": 33, "1.25 eV": 36, "1.5 eV": 21, "2 eV": 15, "3 eV": 14, "5 eV": 16}, "colour_CIELAB": {"L*": 72, "a*": 3, "b*": 2, "C*": 3}, "sunlight_absorbed_by_an_opaque_piece_percent": 46, "daylight_through_a_10_nm_film_percent": 31, "width_of_hyperbolic_range_eV": 0.0, "absorption_of_a_small_sphere_in_water_um2_per_um3": {"400 to 700 nm": 13, "700 to 1350 nm": 5.9}, "mean_interband_ε2_from_800_to_2500_nm": 34}, "ground_state": {"method": "r²SCAN", "program": "dft", "energy_above_hull_meV_per_atom": 49, "magnetic_order": "ferromagnetic"}, "notes_on_the_results": {"notes": ["The mean ε₁ first rises through zero at 0.93 eV, but with an ε₂ of 33 that is too damped to count as a plasmon. The lowest zero that is sharp, or has little loss, is the plasmon at 13.90 eV.", "Up to 8 eV, the mean ε₂ of the transitions between bands has a local peak of 20 at 4.3 eV. It is already over 1 at 0.3 eV, the lowest energy that is looked at, so no onset is given. A clear window, in which it stays under 1 just above the plasmon, is looked for only where the plasmon lies under 5 eV.", "At 633 nm, depending on the polarisation, it reflects 47% across c and 45% along c, a contrast of 2 points.", "The absorption of a small sphere of it in water has no strong, clear peak between 0.5 and 5 eV, but rises to 33 μm² per μm³ by 5 eV. The sphere's plasmon needs ε₁ near −3.5 and a small ε₂.", "From 4.41 eV to 4.53 eV, ε₁ is negative for one polarisation and positive for another, and that is the widest of several such stretches. But to count as hyperbolic it has to be larger in size than ε₂ in both, and no such range is 0.05 eV wide. Within that stretch it comes nearest at 4.48 eV, where ε is −0.69 + 18i across c and 0.77 + 20i along c.", "The remaining notes are on the crystal's structure and ground state.", "DFT often gives a metal weak moments that the real one lacks, so this one's may not be real.", "Spin–orbit coupling takes the ground state's density of states at the Fermi level from 0.44 to 0.54 per eV per atom."]}, "run_times": {"this_property": ["r²SCAN single point with independent-particle optics (8 atoms, 864 k-points, 135 bands, k·p interpolation between the k-points, spin-polarised): 65 s on 16 vCPUs (AMD EPYC)."]}}